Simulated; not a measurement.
{"formula": "CeC2", "space_group": "I4/mmm", "property": "relaxed structure and ground state", "method": {"name": "optB88-vdW", "program": "VASP 6.6.1", "in_general": "The crystal is relaxed with density functional theory in VASP, a plane-wave PAW code, using optB88-vdW, a nonlocal van der Waals functional, with spin. DFT starts from a learned potential's guess (PET-MAD or PET-OMat) where that lies near the starting structure, and from the starting structure too where the guess goes far. A few collinear magnetic orders are tried wherever a moment survives, and the relaxation keeps the starting symmetry unless such an order lowers it. All this is at 0 K, for perfectly ordered crystals, without zero-point energy, spin–orbit coupling or a Hubbard U. VASP gives the energies, forces and stresses, and our own optimiser moves the atoms and the cell, with the stress corrected for the finite cutoff."}, "notes": ["Ce's 4f electrons are in the valence. Functionals often place such levels poorly, and we haven't tested optB88-vdW on them."], "caution": "Some of these results are doubtful; see the notes after them.", "values": {"volume_Å3_per_atom": 15.07, "density_g_per_cm3": 6.03, "formation_energy_eV_per_atom": -0.27, "band_gap_eV": 0.0, "magnetic_order": "none"}, "structure": {"cell": {"a": 3.778, "c": 6.334}, "sites": [["Ce", "2a", 0, 0, 0], ["C", "4e", 0, 0, 0.3969]], "relaxed_in": "optB88-vdW", "starting_structure": "a measured one from the Crystallography Open Database", "before_relaxation": {"space_group": "I4/mmm", "cell": {"a": 3.875, "c": 6.477}, "sites": [["Ce", "2a", 0, 0, 0], ["C", "4e", 0, 0, 0.4011]]}}, "measured": ["Measured at an unlisted temperature: a = 3.875 Å and c = 6.477 Å (Atoji, Journal of Chemical Physics 46, 1891, 1967; COD 1528322). The relaxed volume is 7.0% smaller. In the measured cell, the relaxed fractional coordinates put every atom within 0.03 Å of its measured place."], "notes_on_the_results": {"notes": ["Relaxed CeC₂: space group I4/mmm, 3 atoms in the primitive cell, 15.07 Å³ per atom, 6.03 g/cm³", "Neighbours: Ce has 10 C (2 at 2.51 and 8 at 2.75 Å) and 4 Ce at 3.78 Å. C has 1 C at 1.31 Å and 5 Ce (1 at 2.51 and 4 at 2.75 Å).", "Formation energy: −0.270 eV per atom, from fcc Ce (space group Fm-3m) and graphite (space group P6_3/mmc).", "Magnetism: undecided, since the lowest states are too close to rank with confidence. One has a net moment of 0.4 μB per formula unit, and the results here are for another, which has no moments.", "No state is clearly lower than this one, of those found from five collinear starts. On the structure relaxed from parallel spins, rougher runs with fewer k-points give the states these energies in meV per Ce, by the share of Ce–Ce pairs that are opposed: none at 3.78 Å and all at 4.15 Å (0.4 μB on Ce), −1.9; no moments, −0.4; all at 3.78 Å and half at 4.15 Å (0.2 μB on Ce), −0.4; parallel (0.4 μB on Ce), 0. With each relaxed and with the full k-points, this state lies 0.8 meV per Ce below parallel spins.", "Band gap (optB88-vdW): none, so it is a metal. The density of states at the Fermi level, averaged over about 0.1 eV, is 1.45 per eV per atom."]}, "run_times": {"this_calculation": ["VASP, optB88-vdW single point, 7 runs: from 19 s (3 atoms, 5×5×5 k-mesh, spin-polarised, light settings) to 2.4 min (6 atoms, 288 k-points, spin-polarised, light settings) on 16 vCPUs, summing to 8.2 min.", "The learned potential PET-OMat, finite-difference Hessian to precondition DFT's relaxation, 5 runs (3 atoms): 11 to 12 s each on 4 vCPUs (AMD EPYC), summing to 59 s.", "VASP, optB88-vdW relaxation, 5 runs (3 atoms): from 87 s (2,352 k-points, 3 steps) to 11 min (2,400 k-points, spin-polarised, 6 steps) on 16 vCPUs, summing to 24 min.", "VASP, optB88-vdW single point with band energies (3 atoms, 972 k-points, bands at 219 k-points): 50 s on 16 vCPUs (Intel Xeon).", "Together these used 8.9 vCPU-hours."]}}